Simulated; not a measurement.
{"formula": "SrZnSnF6", "space_group": "P312", "property": "Raman spectrum", "method": {"name": "harmonic modes at Γ, from force constants, Born charges and Raman tensors by perturbation theory in r²SCAN, with Placzek's formula for a powder's areas at 532 nm and 300 K, off resonance", "program": "The DFT code, with our own scripts for the modes, their symmetries and their areas", "known_error": "In our tests on 40 insulators, half of 110 measured Raman lines were met within 1.4%, and nine in ten within 7%; none of those crystals had an imaginary mode at Γ."}, "notes": ["Strongest means of largest area. Widths aren't calculated, and a narrow line may stand taller.", "Only a few kinds of bond are examined in naming a mode's motion, so it may also stretch others.", "Stability away from Γ wasn't calculated.", "The values leave out spin–orbit coupling.", "The remaining notes are on the crystal's structure and ground state.", "The gap of a halide in r²SCAN is typically 25 to 35% too narrow, by our tests."], "caution": "Some of these results are doubtful; see the notes after them.", "structure": {"cell": {"a": 5.808, "c": 4.974}, "sites": [["Sr", "1a", 0, 0, 0], ["Zn", "1c", "1/3", "2/3", 0], ["Sn", "1f", "2/3", "1/3", 0.5], ["F", "6l", 0.0329, 0.3791, 0.2282]], "relaxed_in": "r²SCAN", "starting_structure": "a calculated one from the Alexandria database"}, "values": {"lines_allowed_by_symmetry": 11, "strongest_line_cm-1": null, "strongest_line_percent_of_area": null, "strongest_line_efficiency_1e-9_per_cm_per_sr": null, "total_efficiency_1e-9_per_cm_per_sr": null, "lines": [{"frequency_cm-1": 1, "symmetry": "E", "area_percent_of_strongest": null, "kinetic_energy_and_motion": "F 70%, Sn 29%"}, {"frequency_cm-1": 103, "symmetry": "E", "area_percent_of_strongest": null, "kinetic_energy_and_motion": "F 88%; turns ZnF₆ groups"}, {"frequency_cm-1": 145, "symmetry": "E", "area_percent_of_strongest": null, "kinetic_energy_and_motion": "Sn 38%, F 35%, Sr 26%"}, {"frequency_cm-1": 177, "symmetry": "E", "area_percent_of_strongest": null, "kinetic_energy_and_motion": "F 92%; bends ZnF₆ groups"}, {"frequency_cm-1": 206, "symmetry": "E", "area_percent_of_strongest": null, "kinetic_energy_and_motion": "Zn 57%, F 24%, Sr 17%"}, {"frequency_cm-1": 213, "symmetry": "A1", "area_percent_of_strongest": null, "kinetic_energy_and_motion": "F 100%; bends ZnF₆ groups"}, {"frequency_cm-1": 256, "symmetry": "E", "area_percent_of_strongest": null, "kinetic_energy_and_motion": "F 94%"}, {"frequency_cm-1": 286, "symmetry": "E", "area_percent_of_strongest": null, "kinetic_energy_and_motion": "F 81%; bends ZnF₆ groups"}, {"frequency_cm-1": 320, "symmetry": "E", "area_percent_of_strongest": null, "kinetic_energy_and_motion": "F 87%; stretches Zn–F antisymmetrically"}, {"frequency_cm-1": 337, "symmetry": "A1", "area_percent_of_strongest": null, "kinetic_energy_and_motion": "F 100%; bends ZnF₆ groups"}, {"frequency_cm-1": 412, "symmetry": "A1", "area_percent_of_strongest": null, "kinetic_energy_and_motion": "F 100%; stretches Zn–F symmetrically"}], "optical_modes_by_where_symmetry_allows_them": {"Raman": "3A1", "infrared": "5A2", "Raman and infrared": "8E"}, "mean_electronic_permittivity": 2.68}, "ground_state": {"method": "r²SCAN", "program": "dft", "energy_above_hull_meV_per_atom": 151, "magnetic_order": "none"}, "notes_on_the_results": {"notes": ["Its lines under 50 cm⁻¹ aren't counted among the strongest, in the shares or in the efficiencies. They lie close to the laser's own line, and their areas go nearly as the inverse square of an unsure frequency. As calculated, and in percent of the strongest line above 50 cm⁻¹, the area is 14317 at 1 cm⁻¹.", "By the unsettled areas, the line of largest area above 50 cm⁻¹, at 412 cm⁻¹ and of symmetry A1, has an efficiency of 27.7 × 10⁻⁹ per cm and steradian, and 43% of the area of all the transverse lines above 50 cm⁻¹. Together, they have 64.6 × 10⁻⁹ per cm and steradian.", "No strongest line or area counts as a value, since the structure is unstable as calculated.", "In the vibration at 412 cm⁻¹, with the largest move of an atom taken as 0.1 Å, the first-order changes of length include +0.10 Å for Zn–F (2.05 Å long) and +0.02 Å for Sr–F (2.40 Å long).", "An imaginary frequency means that in r²SCAN the crystal would distort along that vibration. Moving the atoms along the vibration at 79i cm⁻¹ would lower the space group to P3.", "Polar modes are given at their transverse frequencies, with only the Raman area that is scattered within about 15 cm⁻¹ of those. Their longitudinal and oblique waves scatter at other frequencies, up to 417 cm⁻¹, and are left out of the lines, the total and the shares.", "An imaginary mode, A2 at 79i cm⁻¹, isn't Raman-active, and so isn't among the lines."]}, "run_times": {"this_property": ["r²SCAN DFPT Γ-point phonons, permittivity and Born charges with their ground state (9 atoms, 80 k-points, further k-points of its own for the field's response): 13 s on 16 vCPUs (Intel Xeon).", "r²SCAN DFPT Raman tensors and χ⁽²⁾ with their ground state (9 atoms, 36 k-points, 80-point k-mesh for the density and further k-points of its own for the field's response): 41 s on 16 vCPUs (Intel Xeon).", "Together these used 14 vCPU-minutes."]}}